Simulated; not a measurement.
{"formula": "CsSmGeSe4", "space_group": "P2_12_12_1", "property": "relaxed structure and ground state", "method": {"name": "r²SCAN0", "program": "our DFT code", "in_general": "The crystal is relaxed with density functional theory in our DFT code, a plane-wave PAW code, using r²SCAN0, a hybrid of r²SCAN with a quarter of exact exchange, with spin. DFT starts from a learned potential's guess (PET-MAD or PET-OMat) where that lies near the starting structure, and from the starting structure too where the guess goes far. A few collinear magnetic orders are tried wherever a moment survives, and the relaxation keeps the starting symmetry unless such an order lowers it. All this is at 0 K, for perfectly ordered crystals, without zero-point energy, spin–orbit coupling, a Hubbard U or long-range dispersion forces. Here r²SCAN relaxes each crystal first and searches its magnetic orders. r²SCAN0 then relaxes it again on a coarser k-mesh, and its energy is corrected to the usual mesh by the change that r²SCAN shows between the two. In HSE06, where we tested it, that leaves an error of about 2 meV per atom in an insulator, and up to 20 in a metal. Where both functionals give a crystal no moments and a gap of over 0.15 eV, and r²SCAN shows that the coarser mesh displaces its structure, that is corrected in the same way.", "caveats": ["Sm's empty 4f level may really lie below the conduction band, and narrow the gap.", "r²SCAN0 is meant for wide gaps. In our tests, those that it put under 5 eV were 0.8 eV too wide on average.", "Holding 4f in the core can leave false steps in formation energy against La and Lu, which keep it in the valence. We haven't measured them in r²SCAN0. A frozen 4f shell overstates the lanthanides' contraction. In our r²SCAN tests against measured cells, insulators' volumes were typically 2% too large with Pr or Nd and 1 to 2% too small with Dy to Tm, against 0.5% too large with Y, La or Lu.", "Our PAW files hold the 4f electrons of Sm in the core, as those of a trivalent ion, so its 4f moments and levels are left out unless a method treats that shell by name."]}, "notes": ["Sm is calculated as trivalent, with its 4f electrons held in the core, so their moment and levels are left out. Its PAW file is pslibrary's, regenerated by Quantum ESPRESSO 7.5's atomic code with an added f projector that was set by agreement with VASP."], "values": {"volume_Å3_per_atom": 31.99, "density_g_per_cm3": 4.98, "band_gap_eV": 3.63, "least_direct_gap_eV": 3.63, "magnetic_order_without_4f_moments": "none"}, "structure": {"cell": {"a": 6.794, "b": 7.118, "c": 18.519}, "sites": [["Cs", "4a", -0.0133, 0.0068, 0.0307], ["Sm", "4a", 0.2075, 0.5186, 0.7267], ["Ge", "4a", 0.2103, 0.0174, 0.3335], ["Se", "4a", 0.0581, 0.7446, 0.8548], ["Se", "4a", 0.0601, 0.5143, 0.0907], ["Se", "4a", 0.0979, 0.2541, 0.8467], ["Se", "4a", 0.1008, 0.0833, 0.2168]], "relaxed_in": "r²SCAN0", "starting_structure": "a measured one from the Crystallography Open Database", "before_relaxation": {"space_group": "P2_12_12_1", "cell": {"a": 6.707, "b": 7.067, "c": 18.334}, "sites": [["Cs", "4a", 0.007, 0.0073, 0.0307], ["Sm", "4a", 0.2068, 0.5184, 0.7265], ["Ge", "4a", 0.2108, 0.0177, 0.3356], ["Se", "4a", 0.0556, 0.7395, 0.8564], ["Se", "4a", 0.0641, 0.5145, 0.0879], ["Se", "4a", 0.0958, 0.2576, 0.8492], ["Se", "4a", 0.1034, 0.0794, 0.2161]]}}, "measured": ["Measured at 298 K: a = 6.707 Å, b = 7.067 Å and c = 18.334 Å (Martin and Dorhout, Inorganic Chemistry, 2003; COD 4310304). The relaxed volume is 3.1% larger. In the measured cell, the relaxed fractional coordinates put every atom within 0.14 Å of its measured place."], "notes_on_the_results": {"notes": ["Relaxed CsSmGeSe₄: space group P2_12_12_1, 28 atoms in the primitive cell, 31.99 Å³ per atom, 4.98 g/cm³", "Neighbours: Cs has 9 Se at 3.57 to 4.50 Å and 3 Ge (1 at 4.20, 1 at 4.50 and 1 at 4.62 Å) [1 more Se at 4.77 Å]. Sm has 7 Se at 2.96 to 3.12 Å. Ge has 4 Se at 2.31 to 2.35 Å [GeSe₄ tetrahedron, angles 102 to 116°]. Se1 and Se3 have 1 Ge at 2.34 to 2.35 Å, 2 Sm at 2.99 to 3.06 Å and 2 Cs at 3.79 to 4.02 Å. Se2 has 1 Ge at 2.31 Å, 1 Sm at 2.98 Å and 4 Cs (3 at 3.67 to 3.81 and 1 at 4.50 Å). Se4 has 1 Ge at 2.33 Å, 2 Sm at 2.96 and 3.12 Å and 1 Cs at 3.57 Å. The shortest Sm–Ge distance is 3.57 Å.", "DFT ends in this structure both from the starting structure and from a learned potential's guess. Those two relaxations were in r²SCAN, from whose result r²SCAN0 went on.", "Formation energy: −1.469 eV per atom, from bcc Cs (space group Im-3m), rhombohedral Sm (space group R-3m), Ge (space group Fd-3m) and trigonal Se (space group P3_121).", "Holding 4f in the core can leave false steps in formation energy against La and Lu, which keep it in the valence. We haven't measured them in r²SCAN0. A frozen 4f shell overstates the lanthanides' contraction. In our r²SCAN tests against measured cells, insulators' volumes were typically 2% too large with Pr or Nd and 1 to 2% too small with Dy to Tm, against 0.5% too large with Y, La or Lu. Sm's empty 4f level may really lie below the conduction band, and narrow the gap.", "Magnetism: no moments. Sm's 4f moment is left out, since its 4f electrons are held in the core.", "r²SCAN had relaxed the crystal to 32.16 Å³ per atom.", "Band gap (r²SCAN0): 3.63 eV, direct, at Γ. On this structure r²SCAN's gap is 2.19 eV, and direct. r²SCAN0 is meant for wide gaps. In our tests, those that it put under 5 eV were 0.8 eV too wide on average."]}, "run_times": {"this_calculation": ["The learned potential PET-OMat, first guess at the structure, which DFT may not use (28 atoms): 8 s on 4 vCPUs (AMD EPYC).", "Our DFT code, r²SCAN single point, 3 runs (28 atoms): from 31 s (9 k-points) to 80 s (12 k-points, spin-polarised) on 4 vCPUs, summing to 3.1 min.", "Our DFT code, r²SCAN single point, 2 runs (28 atoms, 50 k-points): 26 to 85 s each on 16 vCPUs.", "Our DFT code, r²SCAN relaxation, 2 runs (28 atoms): 14 s (8 k-points, 5 steps) and 51 s (12 k-points, 7 steps) on 16 vCPUs.", "Our DFT code, r²SCAN0 relaxation (28 atoms, 9 k-points, 4 steps): 6.0 min on 32 vCPUs (AMD EPYC).", "Our DFT code, r²SCAN single point with band energies (28 atoms, 12 k-points, bands at 33 k-points): 64 s on 16 vCPUs (Intel Xeon).", "Our DFT code, r²SCAN single point with band energies (28 atoms, 12 k-points, bands at 4 k-points): 45 s on 4 vCPUs (Intel Xeon).", "Our DFT code, r²SCAN0 single point (28 atoms, 12 k-points): 2.9 min on 32 vCPUs (AMD EPYC).", "Together these used 6.0 vCPU-hours."]}}